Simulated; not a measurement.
{"film": "amorphous In–Zn oxide (In:Zn = 2:1)", "defect": "two H in an oxygen vacancy", "method": "Plane-wave PAW DFT in VASP 6.6.1, with the potentials In_d, Ga_d_GW, Zn, O and H, at 450 eV, in a periodic amorphous cell of about 72 metal atoms, made self-consistent at the one k-point (¼, ¼, ¼). Each run begins with a rough one in PBEsol, which in a charged cell gives a BRMIX warning, as it starts from neutral atoms. Every run is a single point at a structure that r²SCAN relaxed in our DFT code, in a cell that a learned potential had quenched. A defect's structure is a minimum from a search about one site. It needn't be the lowest there, nor its charge the stable one. The cell has one defect for about 100 O, and a uniform background cancels any charge. Its O are matched to the perfect film's by the least movement, which also names any vacant site, and a distance from the defect is from the nearest of that site and its H. r²SCAN and LAK are meta-GGAs, and HSE06 is a screened hybrid. A quadrupole coupling, as NMR sees it, is C_Q = eQV_zz/h, where V_zz is the largest principal value in size of the electric field gradient at the nucleus, with the atoms at rest and no spin. η is that tensor's asymmetry, from 0 to 1, and near 1 the sign of C_Q means little. Q is 2.85783 for ²H, −25.58 for ¹⁷O, 772 for ¹¹⁵In, 107 for ⁷¹Ga and 122 for ⁶⁷Zn, in mb (Pyykkö, Mol. Phys. 116, 1328, 2018), the last good to 8%. The cores are frozen, so their polarisation is left out. The atoms described are any H, any hydroxyl's O, the nearest metal to any H on metal and, where electrons are trapped, the nearby metal or pair of metals whose spheres gain most s electrons in r²SCAN. Beside an H, those must also match the metals that hold the electrons in our DFT code. If that leaves no O or no metal, the most changed one is added, which is that within 4 Å whose 1s level the defect moves most, up or down. In, Ga and Zn count as bonded to O within 2.65, 2.35 and 2.5 Å, and to H within 2.45, 2.2 and 2.25, and H to O within 1.3.", "film's_making": "The film is modelled by 8 cubic, periodic and stoichiometric cells of 168 atoms, with no surface and no hydrogen of their own. A learned potential cooled each from a melt, at 30 K/ps from 1,900 to 700 K, at no pressure. Most compositions were cooled more slowly, but those like this one then tend to crystallise. r²SCAN relaxed the cells to zero pressure, though a cube keeps a shear stress of about 1 GPa, and aged them: it put a vacancy (neutral, and +2) or a proton at each O, or a hydride beside each metal atom, relaxed, undid that and relaxed again, and kept any form that was over 0.04 eV lower with no O–O or metal–metal bond. A wider search can still find lower ones. A sputtered or ALD film isn't made so, and its structure may differ.", "known_errors": "Against PySCF's r²SCAN with all electrons in 11 small molecules, the gradients at In, Ga and Zn were on average 10 to 12% too small with the usual potentials, and 2 to 4% with semicore ones, which free the next s and p shells. With either they were about 4% too small at O, and 3% too large at H. In four cells of amorphous InGaZnO₄, semicore potentials raised In's by 10%, Ga's by 9% and Zn's by 4%. No value here is corrected for that. In five defects' cells with the usual potentials, a cutoff of 600 eV or four k-points moved an element's in r²SCAN by under 1% on average. No larger cell was tried, and no second code has repeated a film.", "lab_check": "Against seven measured couplings of Zn, Ga and O in crystalline oxides and hydroxides, r²SCAN's median miss was 20%, which misses our bar of 15%, LAK's 20% and HSE06's 18%. r²SCAN's were 20 to 26% too small at three Ga, 43% at the one Zn, and up to 17% too large at three O. With semicore potentials, which we tried afterwards, its median miss was 18%. We found none at In or H, or in a film.", "series": "Quadrupole couplings: pairs of H in oxygen vacancies in amorphous In–Zn oxide (In:Zn = 2:1)", "cell": {"name": "cell 1, site 108", "atoms_with_no_defect": "In48 Zn24 O96", "side_Å": 13.05, "film's_density_g/cm³": 6.48}, "charge": "0", "hydrogen_is": "two H on metals", "metals_about_the_vacant_site_in_the_perfect_film": "In2Zn2", "atoms_within_4_Å_of_the_defect_or_described_below,_by_their_numbers_in_this_cell,_xyz_in_Å": "the vacant site: -0.67 -0.45 -1.27; H 167: 0.00 0.00 0.00; H 168: -1.25 -0.31 -2.20; Zn 66: -2.54 0.65 -1.63; Zn 69: -0.47 -1.57 0.68; In 45: -0.23 -1.70 -2.92; In 30: 1.12 0.95 -1.18; Zn 51: -1.06 1.17 1.66; O 93: 1.52 -0.82 -2.27; O 132: -1.16 -0.68 2.26; O 164: -1.81 2.30 -2.55; O 97: -2.08 1.77 0.11; O 165: -2.02 -2.87 -2.89; O 88: 1.07 -2.61 0.12; O 160: 0.69 2.76 -0.14; O 150: -3.81 -0.70 -0.84; O 157: -2.12 -2.55 0.25; O 92: 2.94 0.54 -0.16; O 130: -0.81 -1.38 -4.99; Zn 55: -3.25 -2.47 -1.49; Zn 56: -0.37 2.20 -3.83; O 154: 0.41 2.04 2.60; In 19: 2.79 -1.72 -0.85; O 120: -4.22 1.05 -3.08; Zn 65: -1.06 3.16 -0.95; O 148: 2.03 -0.88 2.92; In 8: 2.03 2.80 1.43; O 143: 1.35 2.34 -2.73; O 118: 0.60 1.05 -5.20; O 115: -2.42 1.31 -5.44; In 0: -2.51 -2.66 -4.93; O 84: 0.73 -3.66 -2.79", "nuclei": [{"nucleus": "²H of atom 167", "is": "an H on metal", "neighbours_(and_how_many_O_each_metal_has)": "Zn at 1.78 Å (3 O), In at 1.88 Å (4 O); nearest O at 2.63 and 2.73 Å", "C_Q_MHz": {"r²SCAN": 0.058, "LAK": 0.06, "HSE06": 0.061}, "η": {"r²SCAN": 0.26, "LAK": 0.26, "HSE06": 0.25}}, {"nucleus": "²H of atom 168", "is": "an H on metal", "neighbours_(and_how_many_O_each_metal_has)": "Zn at 1.71 Å (4 O), In at 1.87 Å (4 O); nearest O at 2.70 and 2.76 Å", "C_Q_MHz": {"r²SCAN": 0.076, "LAK": 0.078, "HSE06": 0.079}, "η": {"r²SCAN": 0.09, "LAK": 0.1, "HSE06": 0.09}}, {"nucleus": "¹⁷O of atom 164", "is": "the most changed O within 4 Å", "neighbours_(and_how_many_O_each_metal_has)": "Zn at 1.92 Å (4 O), Zn at 1.97 Å (4 O), Zn at 2.03 Å (4 O), In at 2.22 Å (6 O)", "from_the_defect_Å": 2.7, "in_the_perfect_film": "Zn at 1.93 Å (4 O), Zn at 2.03 Å (4 O), Zn at 2.05 Å (4 O), In at 2.22 Å (6 O)", "moved_from_there_Å": 0.18, "in_the_perfect_film_in_r²SCAN": {"C_Q_MHz": -2.46, "η": 0.39}, "C_Q_MHz": {"r²SCAN": -2.76, "LAK": -2.68, "HSE06": -2.88}, "η": {"r²SCAN": 0.32, "LAK": 0.31, "HSE06": 0.31}}, {"nucleus": "⁶⁷Zn of atom 69", "is": "the nearest metal to an H on metal", "neighbours": "O at 1.94, 1.95 and 1.97 Å; H at 1.78 Å; nearest metal Zn at 2.97 Å", "from_the_defect_Å": 1.78, "in_the_perfect_film": "O at 1.95, 1.96, 1.97 and 2.04 Å; nearest metal Zn at 3.05 Å", "moved_from_there_Å": 0.26, "in_the_perfect_film_in_r²SCAN": {"C_Q_MHz": -14.3, "η": 0.94}, "C_Q_MHz": {"r²SCAN": 29.1, "LAK": 29.5, "HSE06": 29.5}, "η": {"r²SCAN": 0.56, "LAK": 0.55, "HSE06": 0.61}}, {"nucleus": "⁶⁷Zn of atom 66", "is": "the nearest metal to an H on metal", "neighbours": "O at 2.01, 2.03, 2.12 and 2.25 Å; H at 1.71 Å; nearest metal Zn at 2.88 Å", "from_the_defect_Å": 1.71, "in_the_perfect_film": "O at 1.95, 1.96, 1.99 and 2.05 Å; nearest metal Zn at 2.84 Å", "moved_from_there_Å": 0.37, "in_the_perfect_film_in_r²SCAN": {"C_Q_MHz": 17.0, "η": 0.77}, "C_Q_MHz": {"r²SCAN": -20.5, "LAK": -20.9, "HSE06": -21.3}, "η": {"r²SCAN": 0.26, "LAK": 0.26, "HSE06": 0.25}}], "other_atoms_within_4_Å": {"columns": "the atom (and its neighbours), its distance from the defect in Å, C_Q in MHz in the perfect film in r²SCAN, the same here in r²SCAN, LAK and HSE06, and η here in r²SCAN", "rows": ["In 45 (4 O and 1 H, was 5 O) 1.87 -244 297 293 312 0.58", "In 30 (4 O and 1 H, was 5 O) 1.88 -212 260 259 274 0.34", "Zn 51 (4 O, was 5 O) 2.29 21.3 25.1 25.7 25.6 0.42", "O 93 (In3) 2.43 3.68 4.30 3.97 4.51 0.36", "O 132 (InZn2) 2.63 4.26 3.95 3.65 4.15 0.77", "O 97 (InZn3) 2.73 -0.86 -0.86 -0.80 -0.89 0.08", "O 165 (In2Zn2) 2.76 -1.49 1.52 1.39 1.59 0.91", "O 88 (In2Zn2) 2.83 1.44 -1.54 -1.42 -1.59 0.79", "O 160 (In3Zn, was In2Zn2) 2.85 -2.14 3.09 2.94 3.14 0.63", "O 150 (InZn3) 2.93 -1.54 -1.61 -1.53 -1.65 0.20", "O 157 (In2Zn2) 2.98 2.55 2.40 2.24 2.56 0.06", "O 92 (In4) 2.99 3.04 2.35 2.19 2.51 0.17", "O 130 (In4) 3.02 -2.51 -2.31 -2.23 -2.38 0.74", "Zn 55 (4 O) 3.02 19.2 -20.7 -21.1 -21.6 0.90", "Zn 56 (4 O) 3.12 -21.4 -21.8 -22.3 -22.7 0.81", "O 154 (In3Zn) 3.33 -1.54 0.78 0.85 0.69 0.54", "In 19 (6 O) 3.38 -247 -279 -278 -293 0.76", "O 120 (In2Zn2) 3.39 3.43 3.03 2.84 3.17 0.10", "Zn 65 (4 O) 3.46 30.6 38.5 39.1 38.8 0.21", "O 148 (In3) 3.66 4.06 3.98 3.66 4.22 0.45", "In 8 (5 O) 3.74 298 202 201 213 0.54", "O 143 (In2Zn2) 3.74 1.73 2.52 2.40 2.57 0.77", "O 118 (In3Zn) 3.78 -2.91 -3.02 -2.91 -3.07 0.31", "O 115 (In2Zn) 3.81 4.51 4.34 4.05 4.56 0.34", "In 0 (6 O) 3.82 212 -196 -194 -205 0.99", "O 84 (In3Zn) 3.82 2.87 3.14 2.90 3.33 0.12"]}, "run_times": ["r²SCAN ground state, with core levels and field gradients, in VASP, 2 runs (168 to 169 atoms): 677 to 762 s each on 16 vCPUs (AMD EPYC, Intel Xeon).", "LAK ground state, with core levels and field gradients, in VASP (169 atoms): 998 s on 16 vCPUs (AMD EPYC).", "HSE06 ground state, with core levels and field gradients, in VASP (169 atoms): 2,746 s on 16 vCPUs (AMD EPYC)."]}